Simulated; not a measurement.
{"material": "amorphous SiO₂/largely crystalline HfO₂ with an oxide layer of 50% Na and 50% Zr", "family": "dipole layers between amorphous silica and largely crystalline hafnia", "design": {"dopant": "Zr", "codopant": "Na", "share": 50}, "added_cations_1e14_per_cm2": {"Na": 3.63, "Zr": 3.63}, "method": "Learned potentials made this structure. NEP89 quenched the two films, and PET-MAD relaxed them, and then, with every mass set to 25 u, melted the middle of the stack at 5000 K, held it at 3200 K for 4.5 ps, cooled it to 1400 K in 9 ps and then to 100 K, and relaxed it. r²SCAN at 500 eV (PAW, Γ point, dipole correction) then relaxed it for up to 12 steps, towards 0.12 eV/Å. Atoms tagged 0 stayed where the potentials put them, and those tagged 2 moved as one body. The undoped stacks' and crystalline oxides' values were calculated beforehand in the DFT code, with the same PAW files. A threshold shift is the vacuum step of a blank, which is the same stack with a layer of HfO₂, less this stack's.", "check_against_measurements": "This method missed its check: for six elements, differences between mean shifts were 0.32 V off, where 0.25 was allowed and predicting no change gives 0.44. That supports a large change's direction, and not its size. The other quantities are unchecked. No measured shift was compared for Na. No measured shift was compared for Zr.", "limits": "There is no silicon channel, gate metal or fixed charge, and the layer was put at the interface by hand. The potentials have no explicit long-range electrostatics. PET-MAD's energies favour large dipoles more than r²SCAN's do, so it probably exaggerates differences between layers. The slab's free faces can set its gap. The melt's height is fixed by an assumed volume for each oxide, which the added thickness mostly repeats.", "note": "This is one small glass. Its step scatters from glass to glass by 0.6 to 1.2 V, depending on the layer, so only the mean of many is a prediction. A state's shares are as the DFT code divides it among the atoms, and another division would give other shares.", "zero_of_the_shifts": "The blank only adds HfO₂ to HfO₂, which should shift nothing, yet its vacuum step lies 0.26 ± 0.05 V from that of the stack with no layer, for an unknown cause. So the zero of these shifts is unsure by about that much, and those from the blank were mostly more negative than the measured ones.", "threshold_shift_of_all_cells_V": {"mean": -0.966, "standard_error": 0.083, "cells": 127, "mean_from_the_stack_with_no_layer": -0.701}, "r2SCAN": {"vacuum_step_hafnia_less_silica_eV": 0.451, "slab_gap_eV": 3.683, "highest_filled_state_shares": {"O": 0.95, "Si": 0.0, "Hf": 0.05, "Zr": 0.0, "Na": 0.0}, "lowest_empty_state_shares": {"O": 0.71, "Si": 0.23, "Hf": 0.01, "Zr": 0.01, "Na": 0.03}, "threshold_shift_V": -1.727, "largest_force_left_eV_per_angstrom": 0.115, "dopants": {"Na": {"effective_coordination_number": 4.2, "oxygen_bond_angstrom": 2.348, "share_of_its_oxygens_on_Si": 0.5, "share_of_its_oxygens_on_Hf": 0.57}, "Zr": {"effective_coordination_number": 5.37, "oxygen_bond_angstrom": 2.082, "share_of_its_oxygens_on_Si": 0.33, "share_of_its_oxygens_on_Hf": 0.76}}, "Si_O_Si_bridges": 41, "oxygens_on_one_Si": 14, "O_O_bonds": 0}, "structure_from_the_learned_potentials": {"cell_angstrom": [10.5, 10.5, 29.0], "elements": "O O O O O O Si O Si Si Si O O O O O Si Si Si O O O O O O Si Si Si O O O Si O O O O Si O O O O Si O O O O Si Si O O Si Si O O Si O O O O O Si Si Si Si O O O Si O O O Si O O Hf O O Hf Hf Hf O O O Hf O O O O Hf O O O Hf O O Hf O O O O Hf O Hf O O Hf O O O O O O Hf Hf Hf O Hf Hf O O O Hf Hf O Hf O O O Hf O Hf O O O O O O O O Hf Hf O O Hf Zr O Na O O O O O Zr O O Zr Na Na O O Na Zr", "tags": "010001100100101110101101100111011110100001101111011100001100000110101010222211121121122122122121222111221222211122111111122211121211212121222211111111111111111111", "positions_angstrom": [[2.609, 7.785, 8.411], [9.721, 2.771, 13.689], [5.663, 5.964, 8.628], [4.306, 8.141, 6.463], [8.296, 1.01, 6.299], [7.109, 7.139, 12.704], [7.789, 0.248, 11.575], [8.242, 5.737, 7.623], [5.286, 4.387, 8.562], [0.565, 5.956, 11.394], [10.488, 8.053, 6.577], [6.395, 3.799, 7.552], [4.174, 5.732, 13.315], [2.153, 3.563, 5.843], [5.165, 3.699, 10.027], [1.051, 9.745, 9.773], [2.687, 6.005, 13.899], [8.825, 5.439, 6.136], [1.254, 8.178, 9.26], [3.838, 4.085, 7.9], [4.276, 1.251, 9.804], [2.565, 7.553, 14.392], [0.274, 1.742, 6.133], [7.71, 1.672, 12.367], [9.006, 7.954, 14.304], [6.728, 1.001, 6.63], [0.624, 3.317, 6.377], [9.655, 8.183, 15.795], [7.686, 6.714, 10.012], [9.231, 0.172, 10.813], [6.477, 1.127, 8.258], [5.543, 0.388, 9.342], [1.474, 5.726, 12.728], [6.532, 0.055, 10.579], [3.756, 2.467, 12.038], [6.797, 8.0, 7.647], [1.033, 3.402, 9.504], [1.538, 8.068, 6.059], [9.853, 0.628, 8.327], [2.889, 5.972, 6.388], [6.051, 10.086, 6.206], [5.458, 10.031, 15.214], [0.4, 2.008, 10.119], [4.785, 4.361, 5.483], [8.846, 10.073, 17.952], [2.575, 3.28, 9.854], [3.944, 2.687, 10.476], [10.44, 0.459, 9.789], [9.567, 6.902, 5.839], [0.428, 4.598, 10.454], [7.574, 8.388, 13.674], [7.881, 6.213, 11.571], [9.976, 4.324, 5.807], [4.895, 9.647, 8.527], [7.15, 6.618, 8.44], [6.222, 2.207, 5.646], [2.321, 5.094, 15.194], [1.145, 7.203, 10.548], [7.487, 4.775, 5.374], [0.604, 3.731, 7.931], [3.409, 4.463, 6.366], [5.507, 8.925, 7.209], [6.265, 3.812, 5.932], [8.237, 2.09, 13.904], [4.957, 0.3, 13.886], [0.049, 7.833, 8.228], [8.721, 0.795, 14.728], [2.859, 7.511, 6.827], [9.511, 6.188, 11.849], [9.984, 9.557, 6.228], [7.816, 9.568, 12.625], [9.77, 0.587, 6.72], [8.886, 3.609, 21.612], [1.893, 8.86, 21.619], [7.136, 10.274, 22.098], [3.636, 1.214, 23.626], [0.221, 4.957, 19.938], [2.094, 9.04, 15.594], [1.853, 3.543, 19.556], [5.388, 2.361, 23.2], [5.41, 9.768, 18.221], [7.161, 3.088, 14.591], [3.642, 8.905, 23.578], [10.27, 0.993, 18.344], [3.588, 4.585, 19.938], [1.889, 6.138, 21.81], [7.139, 6.465, 23.622], [10.492, 7.672, 19.371], [7.138, 5.024, 22.096], [1.889, 3.61, 21.615], [6.81, 3.981, 17.373], [5.391, 3.607, 21.613], [3.638, 10.273, 22.101], [1.486, 4.464, 17.749], [8.888, 8.858, 21.616], [7.306, 6.08, 17.384], [0.14, 6.464, 23.624], [5.387, 0.886, 21.812], [7.138, 1.215, 23.622], [1.973, 9.839, 17.602], [0.242, 1.175, 14.817], [0.491, 1.854, 16.633], [8.887, 2.362, 23.197], [3.64, 3.656, 23.572], [2.31, 7.185, 18.447], [1.89, 7.609, 23.202], [1.889, 0.888, 21.811], [0.138, 1.216, 23.624], [3.64, 6.463, 23.622], [2.552, 2.072, 18.428], [6.54, 5.813, 15.37], [4.222, 3.972, 17.129], [0.138, 10.275, 22.1], [3.639, 5.024, 22.096], [8.748, 8.689, 19.506], [9.156, 5.193, 17.868], [5.363, 4.166, 19.004], [0.518, 6.224, 18.097], [7.164, 4.542, 19.961], [0.02, 9.598, 15.639], [4.105, 9.474, 16.004], [5.389, 7.61, 23.198], [1.888, 2.361, 23.2], [0.138, 8.906, 23.575], [3.79, 0.4, 17.975], [3.35, 10.099, 19.856], [7.33, 10.146, 20.035], [8.888, 0.885, 21.81], [1.798, 8.836, 19.458], [5.387, 8.858, 21.613], [5.686, 2.75, 16.23], [7.549, 7.279, 19.112], [5.389, 6.136, 21.807], [6.277, 0.664, 16.129], [7.136, 8.907, 23.572], [0.459, 7.25, 16.235], [7.138, 3.658, 23.574], [8.49, 2.061, 18.446], [0.135, 3.657, 23.571], [0.138, 5.025, 22.097], [8.889, 7.61, 23.201], [8.889, 6.137, 21.81], [0.212, 10.167, 19.884], [8.956, 3.807, 19.395], [5.964, 4.913, 13.772], [4.696, 3.35, 14.505], [0.052, 4.744, 14.445], [0.103, 2.45, 19.659], [1.774, 2.604, 14.493], [1.983, 0.078, 14.307], [6.456, 8.807, 14.768], [5.432, 1.966, 18.365], [6.947, 0.485, 18.268], [7.275, 4.787, 12.036], [8.488, 7.72, 16.783], [3.531, 1.704, 13.864], [9.109, 3.333, 11.476], [3.782, 6.253, 16.897], [3.742, 1.615, 16.117], [5.491, 6.023, 18.281], [5.406, 7.897, 19.606], [2.462, 3.282, 16.377]]}, "structure_after_r2SCAN": {"cell_angstrom": [10.5, 10.5, 29.0], "elements": "O O O O O O Si O Si Si Si O O O O O Si Si Si O O O O O O Si Si Si O O O Si O O O O Si O O O O Si O O O O Si Si O O Si Si O O Si O O O O O Si Si Si Si O O O Si O O O Si O O Hf O O Hf Hf Hf O O O Hf O O O O Hf O O O Hf O O Hf O O O O Hf O Hf O O Hf O O O O O O Hf Hf Hf O Hf Hf O O O Hf Hf O Hf O O O Hf O Hf O O O O O O O O Hf Hf O O Hf Zr O Na O O O O O Zr O O Zr Na Na O O Na Zr", "tags": "010001100100101110101101100111011110100001101111011100001100000110101010222211121121122122122121222111221222211122111111122211121211212121222211111111111111111111", "positions_angstrom": [[2.609, 7.785, 8.411], [9.778, 2.753, 13.478], [5.663, 5.964, 8.628], [4.306, 8.141, 6.463], [8.296, 1.01, 6.299], [7.098, 7.079, 12.62], [7.767, 0.224, 11.527], [8.242, 5.737, 7.623], [5.286, 4.387, 8.562], [0.562, 5.946, 11.344], [10.488, 8.053, 6.577], [6.395, 3.799, 7.552], [4.218, 5.694, 13.089], [2.153, 3.563, 5.843], [5.169, 3.694, 10.01], [1.065, 9.75, 9.758], [2.76, 5.98, 13.73], [8.825, 5.439, 6.136], [1.257, 8.184, 9.258], [3.838, 4.085, 7.9], [4.232, 1.28, 9.684], [2.641, 7.536, 14.177], [0.274, 1.742, 6.133], [7.699, 1.662, 12.269], [9.054, 7.91, 14.113], [6.728, 1.001, 6.63], [0.624, 3.317, 6.377], [9.724, 8.146, 15.59], [7.717, 6.76, 9.966], [9.215, 0.142, 10.768], [6.477, 1.127, 8.258], [5.518, 0.399, 9.325], [1.504, 5.669, 12.622], [6.492, 0.054, 10.551], [3.764, 2.441, 11.952], [6.797, 8.0, 7.647], [1.024, 3.399, 9.499], [1.538, 8.068, 6.059], [9.853, 0.628, 8.327], [2.889, 5.972, 6.388], [6.051, 10.086, 6.206], [5.497, 9.984, 15.033], [0.417, 1.993, 10.109], [4.785, 4.361, 5.483], [8.918, 10.014, 17.701], [2.567, 3.321, 9.823], [3.929, 2.693, 10.415], [10.441, 0.452, 9.786], [9.567, 6.902, 5.839], [0.386, 4.606, 10.39], [7.588, 8.325, 13.573], [7.907, 6.197, 11.497], [9.976, 4.324, 5.807], [4.895, 9.647, 8.527], [7.15, 6.618, 8.44], [6.222, 2.207, 5.646], [2.433, 5.071, 15.024], [1.155, 7.204, 10.525], [7.487, 4.775, 5.374], [0.604, 3.731, 7.931], [3.409, 4.463, 6.366], [5.507, 8.925, 7.209], [6.265, 3.812, 5.932], [8.3, 2.098, 13.772], [5.014, 0.204, 13.669], [0.049, 7.833, 8.228], [8.78, 0.806, 14.59], [2.859, 7.511, 6.827], [9.523, 6.203, 11.795], [9.984, 9.557, 6.228], [7.784, 9.512, 12.525], [9.77, 0.587, 6.72], [8.959, 3.579, 21.361], [1.966, 8.83, 21.368], [7.21, 10.244, 21.846], [3.71, 1.184, 23.375], [0.29, 4.933, 19.684], [2.133, 8.984, 15.414], [1.922, 3.529, 19.321], [5.461, 2.331, 22.949], [5.491, 9.737, 17.965], [7.253, 3.118, 14.447], [3.715, 8.875, 23.326], [10.332, 0.945, 18.117], [3.648, 4.568, 19.694], [1.963, 6.108, 21.558], [7.212, 6.435, 23.37], [10.569, 7.641, 19.128], [7.211, 4.994, 21.845], [1.962, 3.58, 21.364], [6.909, 3.928, 17.188], [5.464, 3.577, 21.362], [3.711, 10.243, 21.85], [1.577, 4.457, 17.515], [8.961, 8.828, 21.364], [7.376, 6.02, 17.206], [0.213, 6.435, 23.373], [5.46, 0.857, 21.561], [7.212, 1.185, 23.371], [2.008, 9.851, 17.387], [0.313, 1.15, 14.62], [0.559, 1.824, 16.426], [8.96, 2.332, 22.946], [3.713, 3.626, 23.32], [2.373, 7.187, 18.156], [1.964, 7.579, 22.95], [1.962, 0.858, 21.56], [0.211, 1.186, 23.373], [3.713, 6.433, 23.371], [2.655, 2.072, 18.2], [6.536, 5.762, 15.199], [4.316, 3.932, 16.917], [0.212, 10.245, 21.849], [3.712, 4.994, 21.844], [8.821, 8.648, 19.276], [9.247, 5.13, 17.606], [5.432, 4.115, 18.818], [0.578, 6.196, 17.859], [7.254, 4.518, 19.71], [0.067, 9.569, 15.42], [4.135, 9.44, 15.805], [5.462, 7.58, 22.946], [1.962, 2.331, 22.948], [0.211, 8.876, 23.324], [3.864, 0.378, 17.776], [3.429, 10.062, 19.615], [7.404, 10.107, 19.782], [8.961, 0.855, 21.558], [1.863, 8.806, 19.221], [5.46, 8.829, 21.362], [5.777, 2.732, 16.047], [7.629, 7.228, 18.917], [5.462, 6.106, 21.556], [6.329, 0.642, 15.889], [7.209, 8.877, 23.321], [0.548, 7.228, 15.986], [7.212, 3.628, 23.322], [8.559, 2.005, 18.22], [0.209, 3.627, 23.32], [0.211, 4.995, 21.846], [8.962, 7.58, 22.949], [8.962, 6.107, 21.559], [0.276, 10.13, 19.644], [9.03, 3.757, 19.153], [5.987, 4.871, 13.601], [4.767, 3.288, 14.316], [0.165, 4.667, 14.341], [0.184, 2.422, 19.395], [1.83, 2.576, 14.312], [2.037, 0.03, 14.119], [6.492, 8.731, 14.68], [5.508, 1.921, 18.14], [7.037, 0.437, 18.022], [7.309, 4.746, 11.853], [8.579, 7.643, 16.578], [3.577, 1.604, 13.74], [9.059, 3.319, 11.332], [3.877, 6.206, 16.686], [3.814, 1.57, 15.904], [5.566, 5.964, 18.08], [5.474, 7.882, 19.348], [2.552, 3.254, 16.187]]}, "run_times": ["melt and quench of 2 cells with the learned potential PET-MAD, 64 runs (162 atoms): 2,088 to 6,656 s each on 4 vCPUs (AMD EPYC, Intel Xeon).", "r²SCAN relaxation, 127 runs (162 atoms): 109 to 982 s each on 16 vCPUs (AMD EPYC, Intel Xeon).", "HSE06 single point, 4 runs (162 atoms): 477 to 1,001 s each on 16 vCPUs (AMD EPYC, Intel Xeon)."]}